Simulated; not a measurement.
{"formula": "PdAu2", "space_group": "I4/mmm", "property": "Bader charges", "method": {"name": "r²SCAN, with Bader's analysis of the density", "program": "our DFT code", "known_error": "In our tests on over 100 crystals, our DFT code's and VASP's mean charges of an element differed by 0.01 e in the median, and by about 0.3 e at most, in perchlorates, where our DFT code's match a calculation with all the electrons."}, "notes": ["A Bader charge is not an oxidation state: in a salt it's usually smaller, and in an alloy it also counts how the atoms share the space.", "Our own script averages the atoms' charges, and gives any maximum of the density on a bond between two like atoms of a non-metal or metalloid to those atoms.", "Electrons between the atoms, as in an electride, count as an atom's unless the density has a maximum there.", "The values leave out spin–orbit coupling."], "structure": {"cell": {"a": 2.908, "c": 11.79}, "sites": [["Pd", "2a", 0, 0, 0], ["Au", "4e", 0, 0, 0.3372]], "relaxed_in": "r²SCAN", "starting_structure": "a calculated one from the Open Quantum Materials Database"}, "values": {"mean_charges_e": {"Pd": 0.07, "Au": -0.04}, "mean_basin_volumes_Å3": {"Pd": 15.1, "Au": 17.4}}, "ground_state": {"method": "r²SCAN", "program": "our DFT code", "energy_above_hull_meV_per_atom": 18, "magnetic_order": "none"}, "notes_on_the_results": {"notes": ["The remaining notes are on the crystal's structure and ground state.", "Another structure of this formula, one from Alexandria in space group C2/m, lies 11 meV per atom below the crystal."]}, "run_times": {"this_property": ["Our DFT code, r²SCAN single point with Bader charges (3 atoms, 4,096 k-points): 27 s on 4 vCPUs (Intel Xeon)."]}}